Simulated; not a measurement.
{"formula": "Pd2Ag2Zn", "space_group": "I4/mmm", "property": "optical response and colour of a metal", "method": {"name": "r²SCAN", "program": "dft", "known_error": "In our tests on 21 metals, its reflectance near 633 nm missed the measured one by 4 percentage points in the median, but by 19 to 28 in copper, TiN and AuAl₂, and in an earlier test by 38 in VN."}, "notes": ["The spectrum is that of independent particles, without local fields or spin–orbit coupling. The free electrons' damping isn't calculated, but taken as 0.1 eV. The transitions between bands are smeared by 0.1 eV, and their lifetimes, which would smooth peaks and dips, are left out.", "A reflectance is a flat surface's at normal incidence, and the colour is that of its mirror reflection in daylight. They and ε are means over polarisations. The film is free-standing and has that mean ε, and the sunlight is AM1.5G. The sphere is far smaller than the wavelength, and a value for a range is a mean over photon energy.", "r²SCAN puts the filled d bands of Ag too high, so any transitions from them begin too low, in a true metal by some tenths of an eV.", "The lowest plasmon is taken as the first energy at which ε₁ rises through zero with an ε₂ under 2, or under 5 if that zero is sharp."], "structure": {"cell": {"a": 2.934, "c": 17.934}, "sites": [["Pd", "4e", 0, 0, 0.4136], ["Ag", "4e", 0, 0, 0.1945], ["Zn", "2a", 0, 0, 0]], "relaxed_in": "r²SCAN", "starting_structure": "a calculated one from the Alexandria database"}, "values": {"unscreened_plasma_energy_of_free_electrons_eV": 6.96, "polarisation_of_plasmon_and_onset": "none, as they are those of the mean ε", "lowest_plasmon_eV": null, "interband_onset_eV": null, "reflectance_percent": {"450 nm": 53, "550 nm": 61, "633 nm": 60, "650 nm": 61}, "permittivity_at_633_nm": {"ε1": -6.5, "ε2": 14}, "interband_ε2": {"0.5 eV": 32, "0.75 eV": 25, "1 eV": 16, "1.25 eV": 12, "1.5 eV": 12, "2 eV": 13, "3 eV": 7.9, "5 eV": 4.6}, "plasmonic_quality_−ε1/ε2_at_633_nm": 0.48, "colour_CIELAB": {"L*": 82, "a*": -3, "b*": 6, "C*": 6}, "sunlight_absorbed_by_an_opaque_piece_percent": 31, "daylight_through_a_10_nm_film_percent": 32, "width_of_hyperbolic_range_eV": 0.0, "absorption_of_a_small_sphere_in_water_um2_per_um3": {"400 to 700 nm": 25, "700 to 1350 nm": 5.2}, "mean_interband_ε2_from_800_to_2500_nm": 18}, "ground_state": {"method": "r²SCAN", "program": "dft", "energy_above_hull_meV_per_atom": 0, "magnetic_order": "none"}, "notes_on_the_results": {"notes": ["The free electrons' plasma energy is 6.96 eV (6.9 across c and 7.0 along c). The mean ε₁ first rises through zero at 6.51 eV, but with an ε₂ of 3.2 that is too damped to count as a plasmon. With such a loss a zero counts only if its width is under a fifth of its energy, and this one's width is 6.48 eV. The mean ε has no plasmon up to 24 eV.", "The mean ε₂ of the transitions between bands is already over 1 at 0.3 eV, the lowest energy that is looked at, so no onset is given.", "At 633 nm, depending on the polarisation, it reflects 58% across c and 63% along c, a contrast of 5 points.", "The absorption of a small sphere of it in water has no strong, clear peak between 0.5 and 5 eV, but rises to 79 μm² per μm³ by 5 eV. The sphere's plasmon needs ε₁ near −3.5 and a small ε₂.", "From 6.38 eV to 6.58 eV, ε₁ is negative for one polarisation and positive for another, and that is the widest of several such stretches. But to count as hyperbolic it has to be larger in size than ε₂ in both, and no such range is 0.05 eV wide. Within that stretch it comes nearest at 6.47 eV, where ε is −0.10 + 3.4i across c and 0.09 + 2.9i along c."]}, "run_times": {"this_property": ["r²SCAN single point with independent-particle optics (5 atoms, 1,125 k-points, 79 bands, k·p interpolation between the k-points): 50 s on 4 vCPUs (AMD EPYC)."]}}